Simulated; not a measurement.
{"formula": "PbZrO3", "space_group": "Cm", "property": "effective masses", "method": {"name": "r²SCAN without spin–orbit coupling or phonons, as the bare bands' conductivity masses, averaged over each edge's carriers at 300 K", "program": "The DFT code and BoltzTraP2 26.3.1", "known_error": "Without spin–orbit coupling, masses in compounds of Tl, Pb, Bi, Po or At can be far off, and in our tests on two lead chalcogenides were about four times the measured ones or more."}, "notes": ["A carrier's mass is the harmonic mean over directions.", "The distance to the next band is the least at one k-point, among the states within 0.1 eV of the edge.", "Spin–orbit coupling on its heavy atoms can change the masses markedly.", "Coordinates of k are in the reciprocal axes of the conventional cell.", "The remaining notes are on the crystal's structure and ground state.", "The gap in r²SCAN is typically 20 to 30% too narrow, by our tests.", "With spin–orbit coupling a gap in r²SCAN is usually too narrow, so it needn't be nearer the real one than the gap without."], "structure": {"cell": {"a": 8.392, "b": 8.266, "c": 4.203, "beta": 90.61}, "sites": [["Pb", "2a", 0, 0, 0], ["Pb", "2a", 0.4842, 0, 0.9489], ["Zr", "4b", 0.2134, 0.2504, 0.521], ["O", "2a", 0.1611, 0, 0.5524], ["O", "2a", 0.713, 0, 0.5792], ["O", "4b", 0.1873, 0.233, 0.0392], ["O", "4b", 0.4516, 0.2192, 0.5635]], "relaxed_in": "r²SCAN", "starting_structure": "a calculated one from the Alexandria database"}, "values": {"electron_mass_mₑ": 0.38, "electron_masses_by_direction_mₑ": {"normal to the bc plane": 0.27, "along b": 0.48, "along c": 0.49}, "electron_density_of_states_mass_mₑ": 0.39, "effective_density_of_conduction_states_at_300_K_per_cm3": 6.2e+18, "conduction_bottom_at": "zone-boundary point k = (1, 0, 0)", "distance_to_the_next_conduction_band_eV": 0.41, "hole_mass_mₑ": 0.77, "hole_masses_by_direction_mₑ": {"along b": 0.52, "along c": 0.89, "along a": 1.2}, "hole_density_of_states_mass_mₑ": 0.85, "effective_density_of_valence_states_at_300_K_per_cm3": 2e+19, "valence_top_at": "zone-boundary point k = (1, 0, 0)", "distance_to_the_next_valence_band_eV": 0.08}, "ground_state": {"method": "r²SCAN", "program": "dft", "energy_above_hull_meV_per_atom": 38, "magnetic_order": "none"}, "run_times": {"this_property": ["r²SCAN single point with band energies (10 atoms, 64 k-points, bands at 108 k-points): 19 s on 4 vCPUs (AMD EPYC).", "r²SCAN single point with band energies, 4 runs (10 atoms, 64 k-points): from 8 s to 15 s (both of those: bands at 320 k-points) on 16 vCPUs (AMD EPYC), summing to 49 s.", "BoltzTraP2, band interpolation and Boltzmann transport (10 atoms, 4 bands, 613 irreducible k-points): 8 s on 4 vCPUs (AMD EPYC).", "Together these used 15 vCPU-minutes."]}}